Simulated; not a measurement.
{"formula": "Li2ScIO6", "space_group": "R3", "property": "band gap", "method": {"name": "HSE06, without phonons or spin–orbit coupling, but for the values that name the coupling", "program": "dft", "known_error": "In our tests on crystals other than halides to which it gave 4 to 6 eV, HSE06 missed 14 measured band gaps by 0.4 eV on average, nearly always too narrow, and 28 edges of absorption by as much, either way."}, "notes": ["HSE06's band edges were sought on its k-mesh, at points where the ground state's bands lie at or near their edges, and where its own levels pointed to a narrower gap. So a place that symmetry doesn't fix is usually taken from those bands, and is only rough.", "The change that spin–orbit coupling makes to the gap is from HSE06 made self-consistent with it.", "Coordinates of k are in the reciprocal axes of the conventional cell."], "structure": {"cell": {"a": 5.124, "c": 13.735}, "sites": [["Li", "3a", 0, 0, 0], ["Li", "3a", 0, 0, 0.4889], ["Sc", "3a", 0, 0, 0.2123], ["I", "3a", 0, 0, 0.706], ["O", "9b", 0.0116, 0.3794, 0.4465], ["O", "9b", 0.0502, 0.6836, 0.2892]], "relaxed_in": "r²SCAN", "starting_structure": "a calculated one from the Alexandria database"}, "values": {"band_gap_eV": 4.67, "gap_type": "indirect", "valence_top_at": "near k = (0.28, 0.08, 0.38)", "conduction_bottom_at": "zone-boundary point k = (0, 0.5, 1)", "least_direct_gap_eV": 4.95, "least_direct_gap_at": "zone-boundary point k = (0, 0.5, 1)", "band_gap_with_spin_orbit_eV": 4.67, "least_direct_gap_with_spin_orbit_eV": 4.95}, "ground_state": {"method": "r²SCAN", "program": "dft", "energy_above_hull_meV_per_atom": 0, "band_gap_eV": 3.43, "band_gap_with_spin_orbit_eV": 3.44, "magnetic_order": "none"}, "run_times": {"this_property": ["HSE06 single point with band energies, 2 runs (10 atoms): 12 s (4×4×4 k-mesh, bands at 1 k-point) and 17 s (50 k-points, bands at 2 k-points) on 16 vCPUs (Intel Xeon).", "HSE06+SOC single point with band energies (10 atoms, 50 k-points, bands at 2 k-points): 1.8 min on 16 vCPUs (Intel Xeon).", "Together these used 36 vCPU-minutes."]}}